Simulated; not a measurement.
{"subject": "A step of wet etching: the Si–N bond of Si(NH₂)₂F–N(SiH₃)₂, attacked in water by water, helped by H₃PO₄, with 3 further water molecules", "context": "The cluster is a free molecule that stands for one site of silicon nitride, with no lattice to hold it. The etchant is met in hot phosphoric acid. Clusters and etchants are crossed systematically, so this needn't be a workable etch, and one step's rate isn't a film's etch rate.", "cluster_smiles": "N[Si:1](N)(F)[N:2]([SiH3])[SiH3]", "etchant_smiles": "[OH2:3].OP(O)(O)=O", "numbered_atoms": "1 is the centre, 2 leaves it, and 3 or an atom like it attacks. Protons on N, O, S and halogens are free to move, so the names are of the starting forms.", "total_charge": 0, "method": {"search": "A learned potential (OrbMol-v2), with a correction for the solvent that we fitted to DFT, searched at random for the complexes, intermediates and saddles, with protons passing directly or by way of the other molecules. It kept only paths on which the named etchant breaks the named bond, though a water may bind the centre too, and which leave the cluster's other bonds whole. So an attack by another of the molecules, on another bond or on a capping group may be faster. Most of that search ran on a quicker network that we taught to copy the potential, which then refined the lowest. All structures are closed shells, so no path by way of radicals, or of the solid's own electrons and holes, was searched.", "structures_and_vibrations": "B3LYP-D4 in PySCF, in a C-PCM continuum of water with SMD's radii (but at least 2 Å for metals), then converged the lowest candidates, followed each saddle downhill to both its ends by relaxations in short steps, and gave the vibrations, by differences of its forces. Its basis is def2-SVP on H to F, and def2-TZVP on heavier atoms without the main groups' f functions, with diffuse functions on N, chalcogens and halogens. Every structure, vibration and energy here is from DFT or beyond. ", "energies": "Final energies are single points by PySCF, in the def2-TZVPD basis with density fitting, in SMD's continuum of water at 25 °C, with SMD18's radii for Br and I and at least 2 Å for each metal. Elements past Kr have def2's scalar-relativistic core potentials, and there is no other relativity, no spin–orbit coupling and no counterpoise correction. The second continuum is C-PCM, with 1.2 times the van der Waals radii (1.32 Å for H, and at least 2.4 Å for metals) and no surface tensions. The values in a vacuum are on the same structures. There most ions with two or more negative charges don't bind their last electrons, which only the basis holds in. CCSD(T) is a composite estimate of its basis limit in a vacuum, with ωB97M-V's solvation energy added: Hartree–Fock in quadruple zeta, MP2's correlation extrapolated from triple and quadruple zeta (both by PySCF), and Psi4's DLPNO-CCSD(T) less its local MP2 in triple zeta, with its normal cut-offs, but for a tight one on pairs and looser ones on triples. The bases are jun-cc-pV(n+d)Z for H, B to F and Al to Cl, cc-pwCVnZ for the d block, and aug-cc-pwCVnZ less its highest diffuse shell for the heavier p block, with core potentials from Cu on. The d block's outer cores and the heavier p block's d shells are correlated, and other cores are frozen. On 14 small reactions of ours, the local approximation was 0.014 eV (0.6% of their mean size) from canonical CCSD(T) on average, and at most 0.04 eV (3%), and bound every complex a little too weakly.", "charges_and_bond_orders": "Charges, Wiberg's bond orders (both in intrinsic atomic orbitals) and frontier levels are ωB97M-V's in SMD. Atoms are numbered by their lines in that point's own structure, and angles are in degrees.", "free_energies": "A free energy adds to each method's energy the zero-point and thermal terms of a rigid rotor and harmonic oscillator, with Grimme's free-rotor entropy for soft modes, at 1 mol/L. Each state is the lowest arrangement that was found for it, with no symmetry number or entropy of conformers, so values are for one bond. Changes of conformer and of hydrogen bonds, the moves of protons away from an intermediate's centre or within the reactants' and products' complexes, and a metal's uptake of water are all taken to be fast.", "barriers_and_rates": "The barrier is the largest rise in free energy along the path, from the separate reactants, their complex, or any intermediate that is reached before that rise's top. B3LYP-D4, with estimated thermal terms, judges which minima off the path are so reached. But where such a minimum seemed deep enough to raise the barrier, and its way in lay within about 30 kJ/mol of that top, ωB97M-V at 25 °C settles it for all methods. Every method's barrier is along the path that is lowest by ωB97M-V, which needn't be its own lowest. Rates are Eyring's, with no tunnelling or recrossing. The continuum is that of pure water at 25 °C at every temperature, which is a rough stand-in for a hot or concentrated bath, and its own entropy is counted in the energy. Bringing molecules together costs a gas's entropy here, so a barrier from the separate reactants probably grows too fast with temperature, by roughly 15 kJ/mol in 100 K, and these rates give no reliable activation energy. One sort of minimum off the path doesn't count towards the barrier: one with another of the molecules on its centre, if breaking the named bond from there was found to be clearly easier than returning to the path."}, "known_errors": "These calculations missed their check against measurements, in every method. On 31 measured rates of molecules in water, ωB97M-V's barriers are 13 kJ/mol (17%) off on average, which is over a hundredfold in rate. It orders 49 of 53 clearly different pairs of molecules' rates rightly, but its differences are about as far off as the measured ones are large. Against 19 etch rates of Si, Ge and their compounds, each taken as one site's barrier, it's 27 kJ/mol (30%) off, and orders only 16 of 21 clear pairs rightly, so it doesn't predict selectivities. Its 22 activation energies are 30 kJ/mol (51%) too low on average. No molecule tested an oxidation, fluoride's attack on Si, or any bond of Si or Ge but Si–O, and nothing tested HfO₂, ZrO₂, a low-k film or any III–V compound but AlN. For Si–N bonds, ωB97M-V's barriers are 38 kJ/mol (40%) too low on average against six etch rates of silicon nitride, and they wrongly make it faster than silica in dilute HF. Water's own path also runs in such a bath, so a barrier above water's doesn't mean that this etchant slows the step. In our own tests, three new searches in place of the one, with an earlier and less thorough way of following them up, moved 102 barriers by 4 kJ/mol (6%) on average, 13 of them by over 10, and by at most 26. Converging and vibrating the structures again in a triple-zeta basis on every atom moved 21 smaller cases' barriers by 1.2 kJ/mol (1.4%) on average, and by at most 4. The forces leave out the grid's response. Adding it, on a finer grid, moved 34 structures' free energies by 0.3 kJ/mol on average (0.4% of a typical barrier), and by at most 3.", "separate_reactants": {"about": "The zero of every level is the cluster alone at 1 mol/L, and the etchant together with its waters at 1 mol/L, each in the continuum.", "cluster": {"centre": "Si2", "centre's_charge": 1.84, "centre's_neighbours": [{"atoms": "Si2–N5", "group": "N(Si)(Si), which leaves", "length_ang": 1.726, "bond_order": 0.73, "charge": -1.35, "hydrogen_bonds_accepted": 0}, {"atoms": "Si2–N1", "group": "NH₂", "length_ang": 1.691, "bond_order": 0.86, "charge": -1.05, "hydrogen_bonds_accepted": 0, "angle_from_the_leaving_atom": 110}, {"atoms": "Si2–N3", "group": "NH₂", "length_ang": 1.693, "bond_order": 0.84, "charge": -1.05, "hydrogen_bonds_accepted": 0, "angle_from_the_leaving_atom": 114}, {"atoms": "Si2–F4", "group": "F", "length_ang": 1.635, "bond_order": 0.59, "charge": -0.6, "hydrogen_bonds_accepted": 0, "angle_from_the_leaving_atom": 105}], "highest_filled_eV": -9.844, "lowest_empty_eV": 0.848}, "etchant_with_its_waters": {"molecules": "H₃PO₄ + 4 H₂O", "highest_filled_eV": -11.133}}, "mechanism": "associative: the centre takes a new group, and the bond breaks afterwards", "lowest_path_found": [{"point": "the reactants' complex", "molecules": "Si₃H₁₁N₃F⁺ + H₂PO₄⁻ + 4 H₂O", "free_energy_at_25_C_kJ_per_mol": {"ωB97M-V": 23.8, "PBE0-D3(BJ)": 19.0, "r²SCAN-D4": 17.0, "LC-ωPBE-D3(BJ)": 19.1, "ωB97M-V in C-PCM": 35.7}, "energy_without_thermal_terms_by_ωB97M-V_kJ_per_mol": -56.5, "centre": "Si2", "centre's_charge": 1.86, "centre's_neighbours": [{"atoms": "Si2–N5", "group": "N(Si)(Si), which leaves", "length_ang": 1.695, "bond_order": 0.82, "charge": -1.33, "hydrogen_bonds_accepted": 0}, {"atoms": "Si2–N1", "group": "NH₃", "length_ang": 1.816, "bond_order": 0.59, "charge": -0.79, "hydrogen_bonds_accepted": 0, "angle_from_the_leaving_atom": 111}, {"atoms": "Si2–N3", "group": "NH₂", "length_ang": 1.694, "bond_order": 0.85, "charge": -1.02, "hydrogen_bonds_accepted": 1, "angle_from_the_leaving_atom": 124}, {"atoms": "Si2–F4", "group": "F", "length_ang": 1.623, "bond_order": 0.61, "charge": -0.58, "hydrogen_bonds_accepted": 0, "angle_from_the_leaving_atom": 107}]}, {"point": "saddle 1", "what": "Between the two ends of its descents, Si2–O14 forms.", "unstable_mode_per_cm": "44i", "that_mode_mostly_changes": ["Si2–O14"], "free_energy_at_25_C_kJ_per_mol": {"ωB97M-V": 26.1, "PBE0-D3(BJ)": 24.6, "r²SCAN-D4": 23.9, "LC-ωPBE-D3(BJ)": 23.6, "ωB97M-V in C-PCM": 33.3}, "energy_without_thermal_terms_by_ωB97M-V_kJ_per_mol": -44.2, "centre": "Si2", "centre's_charge": 1.88, "centre's_neighbours": [{"atoms": "Si2–N5", "group": "N(Si)(Si), which leaves", "length_ang": 1.695, "bond_order": 0.82, "charge": -1.33, "hydrogen_bonds_accepted": 0}, {"atoms": "Si2–N1", "group": "NH₃", "length_ang": 1.821, "bond_order": 0.57, "charge": -0.82, "hydrogen_bonds_accepted": 0, "angle_from_the_leaving_atom": 108}, {"atoms": "Si2–N3", "group": "NH₂", "length_ang": 1.672, "bond_order": 0.91, "charge": -1.04, "hydrogen_bonds_accepted": 0, "angle_from_the_leaving_atom": 118}, {"atoms": "Si2–F4", "group": "F", "length_ang": 1.616, "bond_order": 0.63, "charge": -0.58, "hydrogen_bonds_accepted": 0, "angle_from_the_leaving_atom": 109}, {"atoms": "Si2–O14", "group": "OH₂", "length_ang": 3.214, "bond_order": 0, "charge": -0.8, "hydrogen_bonds_accepted": 0, "angle_from_the_leaving_atom": 78}]}, {"point": "intermediate 1", "what": "an adduct", "molecules": "Si₃H₁₃N₃OF⁺ + H₂PO₄⁻ + 3 H₂O", "free_energy_at_25_C_kJ_per_mol": {"ωB97M-V": 8.9, "PBE0-D3(BJ)": 2.5, "r²SCAN-D4": -2.2, "LC-ωPBE-D3(BJ)": 4.4, "ωB97M-V in C-PCM": 14.9}, "energy_without_thermal_terms_by_ωB97M-V_kJ_per_mol": -80.3, "centre": "Si2", "centre's_charge": 1.81, "centre's_neighbours": [{"atoms": "Si2–N5", "group": "N(Si)(Si), which leaves", "length_ang": 1.736, "bond_order": 0.75, "charge": -1.32, "hydrogen_bonds_accepted": 0}, {"atoms": "Si2–N1", "group": "NH₃", "length_ang": 1.865, "bond_order": 0.54, "charge": -0.79, "hydrogen_bonds_accepted": 0, "angle_from_the_leaving_atom": 112}, {"atoms": "Si2–N3", "group": "NH₂", "length_ang": 1.727, "bond_order": 0.81, "charge": -0.99, "hydrogen_bonds_accepted": 1, "angle_from_the_leaving_atom": 128}, {"atoms": "Si2–F4", "group": "F", "length_ang": 1.706, "bond_order": 0.49, "charge": -0.63, "hydrogen_bonds_accepted": 0, "angle_from_the_leaving_atom": 94}, {"atoms": "Si2–O15", "group": "OH₂", "length_ang": 1.859, "bond_order": 0.43, "charge": -0.72, "hydrogen_bonds_accepted": 0, "angle_from_the_leaving_atom": 91}]}, {"point": "saddle 2", "what": "Between the two ends of its descents, H34 moves from O15 to O9.", "unstable_mode_per_cm": "622i", "that_mode_mostly_changes": ["O15–H34", "O9–H34"], "free_energy_at_25_C_kJ_per_mol": {"ωB97M-V": 5.4, "PBE0-D3(BJ)": -3.6, "r²SCAN-D4": -9.1, "LC-ωPBE-D3(BJ)": -0.5, "ωB97M-V in C-PCM": 7.7}, "energy_without_thermal_terms_by_ωB97M-V_kJ_per_mol": -73.6, "note": "By ωB97M-V, with the thermal terms, it lies under a neighbouring minimum, and so is no barrier from that side.", "centre": "Si2", "centre's_charge": 1.81, "centre's_neighbours": [{"atoms": "Si2–N5", "group": "N(Si)(Si), which leaves", "length_ang": 1.744, "bond_order": 0.74, "charge": -1.32, "hydrogen_bonds_accepted": 0}, {"atoms": "Si2–N1", "group": "NH₂", "length_ang": 1.732, "bond_order": 0.8, "charge": -0.99, "hydrogen_bonds_accepted": 1, "angle_from_the_leaving_atom": 128}, {"atoms": "Si2–N3", "group": "NH₃", "length_ang": 1.886, "bond_order": 0.52, "charge": -0.77, "hydrogen_bonds_accepted": 0, "angle_from_the_leaving_atom": 112}, {"atoms": "Si2–F4", "group": "F", "length_ang": 1.724, "bond_order": 0.47, "charge": -0.63, "hydrogen_bonds_accepted": 0, "angle_from_the_leaving_atom": 92}, {"atoms": "Si2–O15", "group": "OH", "length_ang": 1.793, "bond_order": 0.5, "charge": -0.8, "hydrogen_bonds_accepted": 1, "angle_from_the_leaving_atom": 93}], "other_changing_bonds": [{"atoms": "O9–H34", "length_ang": 1.182, "bond_order": 0.45}, {"atoms": "O15–H34", "length_ang": 1.225, "bond_order": 0.39}]}, {"point": "intermediate 2", "what": "an adduct", "molecules": "Si₃H₁₂N₃OF + H₃PO₄ + 3 H₂O", "free_energy_at_25_C_kJ_per_mol": {"ωB97M-V": -9.2, "PBE0-D3(BJ)": -17.8, "r²SCAN-D4": -23.2, "LC-ωPBE-D3(BJ)": -15.7, "ωB97M-V in C-PCM": -8.5}, "energy_without_thermal_terms_by_ωB97M-V_kJ_per_mol": -89.9, "centre": "Si2", "centre's_charge": 1.81, "centre's_neighbours": [{"atoms": "Si2–N5", "group": "N(Si)(Si), which leaves", "length_ang": 1.744, "bond_order": 0.73, "charge": -1.33, "hydrogen_bonds_accepted": 0}, {"atoms": "Si2–N1", "group": "NH₂", "length_ang": 1.769, "bond_order": 0.7, "charge": -0.96, "hydrogen_bonds_accepted": 1, "angle_from_the_leaving_atom": 122}, {"atoms": "Si2–N3", "group": "NH₃", "length_ang": 1.984, "bond_order": 0.43, "charge": -0.77, "hydrogen_bonds_accepted": 0, "angle_from_the_leaving_atom": 94}, {"atoms": "Si2–F4", "group": "F", "length_ang": 1.718, "bond_order": 0.48, "charge": -0.63, "hydrogen_bonds_accepted": 0, "angle_from_the_leaving_atom": 93}, {"atoms": "Si2–O14", "group": "OH", "length_ang": 1.69, "bond_order": 0.68, "charge": -0.86, "hydrogen_bonds_accepted": 1, "angle_from_the_leaving_atom": 120}]}, {"point": "saddle 3", "what": "Between the two ends of its descents, H30 moves from O11 to N1.", "unstable_mode_per_cm": "182i", "that_mode_mostly_changes": ["N1–H30", "O11–H30"], "free_energy_at_25_C_kJ_per_mol": {"ωB97M-V": -8.9, "PBE0-D3(BJ)": -16.6, "r²SCAN-D4": -21.4, "LC-ωPBE-D3(BJ)": -15.3, "ωB97M-V in C-PCM": -1.7}, "energy_without_thermal_terms_by_ωB97M-V_kJ_per_mol": -88.4, "centre": "Si2", "centre's_charge": 1.8, "centre's_neighbours": [{"atoms": "Si2–N5", "group": "N(Si)(Si), which leaves", "length_ang": 1.739, "bond_order": 0.75, "charge": -1.33, "hydrogen_bonds_accepted": 0}, {"atoms": "Si2–N1", "group": "NH₂", "length_ang": 1.773, "bond_order": 0.69, "charge": -0.95, "hydrogen_bonds_accepted": 1, "angle_from_the_leaving_atom": 122}, {"atoms": "Si2–N3", "group": "NH₃", "length_ang": 1.978, "bond_order": 0.44, "charge": -0.77, "hydrogen_bonds_accepted": 0, "angle_from_the_leaving_atom": 94}, {"atoms": "Si2–F4", "group": "F", "length_ang": 1.734, "bond_order": 0.47, "charge": -0.61, "hydrogen_bonds_accepted": 1, "angle_from_the_leaving_atom": 93}, {"atoms": "Si2–O14", "group": "OH", "length_ang": 1.685, "bond_order": 0.69, "charge": -0.86, "hydrogen_bonds_accepted": 1, "angle_from_the_leaving_atom": 120}], "other_changing_bonds": [{"atoms": "N1–H30", "length_ang": 1.463, "bond_order": 0.29}, {"atoms": "O11–H30", "length_ang": 1.101, "bond_order": 0.55}]}, {"point": "intermediate 3", "what": "an adduct", "molecules": "Si₃H₁₃N₃OF⁺ + H₂PO₄⁻ + 3 H₂O", "free_energy_at_25_C_kJ_per_mol": {"ωB97M-V": -40.2, "PBE0-D3(BJ)": -43.6, "r²SCAN-D4": -48.6, "LC-ωPBE-D3(BJ)": -45.4, "ωB97M-V in C-PCM": -34.3}, "energy_without_thermal_terms_by_ωB97M-V_kJ_per_mol": -129.6, "centre": "Si2", "centre's_charge": 1.84, "centre's_neighbours": [{"atoms": "Si2–N5", "group": "N(Si)(Si), which leaves", "length_ang": 1.737, "bond_order": 0.7, "charge": -1.35, "hydrogen_bonds_accepted": 0}, {"atoms": "Si2–N1", "group": "NH₃", "length_ang": 1.929, "bond_order": 0.48, "charge": -0.76, "hydrogen_bonds_accepted": 0, "angle_from_the_leaving_atom": 97}, {"atoms": "Si2–N3", "group": "NH₃", "length_ang": 1.943, "bond_order": 0.47, "charge": -0.76, "hydrogen_bonds_accepted": 0, "angle_from_the_leaving_atom": 96}, {"atoms": "Si2–F4", "group": "F", "length_ang": 1.645, "bond_order": 0.59, "charge": -0.59, "hydrogen_bonds_accepted": 0, "angle_from_the_leaving_atom": 113}, {"atoms": "Si2–O15", "group": "OH", "length_ang": 1.647, "bond_order": 0.76, "charge": -0.89, "hydrogen_bonds_accepted": 1, "angle_from_the_leaving_atom": 116}]}, {"point": "saddle 4", "what": "Between the two ends of its descents, Si2–O8 forms.", "unstable_mode_per_cm": "58i", "that_mode_mostly_changes": ["Si2–O8"], "free_energy_at_25_C_kJ_per_mol": {"ωB97M-V": -28.8, "PBE0-D3(BJ)": -26.5, "r²SCAN-D4": -35.4, "LC-ωPBE-D3(BJ)": -31.0, "ωB97M-V in C-PCM": -22.1}, "energy_without_thermal_terms_by_ωB97M-V_kJ_per_mol": -120.5, "centre": "Si2", "centre's_charge": 1.83, "centre's_neighbours": [{"atoms": "Si2–N5", "group": "N(Si)(Si), which leaves", "length_ang": 1.741, "bond_order": 0.7, "charge": -1.34, "hydrogen_bonds_accepted": 0}, {"atoms": "Si2–N1", "group": "NH₃", "length_ang": 1.928, "bond_order": 0.48, "charge": -0.75, "hydrogen_bonds_accepted": 0, "angle_from_the_leaving_atom": 99}, {"atoms": "Si2–N3", "group": "NH₃", "length_ang": 1.912, "bond_order": 0.5, "charge": -0.76, "hydrogen_bonds_accepted": 0, "angle_from_the_leaving_atom": 100}, {"atoms": "Si2–F4", "group": "F", "length_ang": 1.661, "bond_order": 0.56, "charge": -0.6, "hydrogen_bonds_accepted": 0, "angle_from_the_leaving_atom": 104}, {"atoms": "Si2–O8", "group": "OH₂", "length_ang": 2.835, "bond_order": 0.08, "charge": -0.81, "hydrogen_bonds_accepted": 0, "angle_from_the_leaving_atom": 172}, {"atoms": "Si2–O15", "group": "OH", "length_ang": 1.669, "bond_order": 0.7, "charge": -0.87, "hydrogen_bonds_accepted": 1, "angle_from_the_leaving_atom": 106}]}, {"point": "intermediate 4", "what": "an adduct", "molecules": "Si₃H₁₅N₃O₂F⁺ + H₂PO₄⁻ + 2 H₂O", "free_energy_at_25_C_kJ_per_mol": {"ωB97M-V": -46.4, "PBE0-D3(BJ)": -43.9, "r²SCAN-D4": -53.4, "LC-ωPBE-D3(BJ)": -52.0, "ωB97M-V in C-PCM": -38.2}, "energy_without_thermal_terms_by_ωB97M-V_kJ_per_mol": -143.9, "centre": "Si2", "centre's_charge": 1.79, "centre's_neighbours": [{"atoms": "Si2–N5", "group": "N(Si)(Si), which leaves", "length_ang": 1.8, "bond_order": 0.63, "charge": -1.33, "hydrogen_bonds_accepted": 0}, {"atoms": "Si2–N1", "group": "NH₃", "length_ang": 1.944, "bond_order": 0.47, "charge": -0.75, "hydrogen_bonds_accepted": 0, "angle_from_the_leaving_atom": 93}, {"atoms": "Si2–N3", "group": "NH₃", "length_ang": 1.938, "bond_order": 0.47, "charge": -0.74, "hydrogen_bonds_accepted": 0, "angle_from_the_leaving_atom": 94}, {"atoms": "Si2–F4", "group": "F", "length_ang": 1.695, "bond_order": 0.5, "charge": -0.62, "hydrogen_bonds_accepted": 0, "angle_from_the_leaving_atom": 93}, {"atoms": "Si2–O8", "group": "OH₂", "length_ang": 1.94, "bond_order": 0.4, "charge": -0.7, "hydrogen_bonds_accepted": 0, "angle_from_the_leaving_atom": 176}, {"atoms": "Si2–O15", "group": "OH", "length_ang": 1.722, "bond_order": 0.6, "charge": -0.87, "hydrogen_bonds_accepted": 1, "angle_from_the_leaving_atom": 95}]}, {"point": "saddle 5", "what": "Between the two ends of its descents, H33 moves from O8 to O13.", "unstable_mode_per_cm": "399i", "that_mode_mostly_changes": ["O8–H33", "O13–H33"], "free_energy_at_25_C_kJ_per_mol": {"ωB97M-V": -51.9, "PBE0-D3(BJ)": -52.9, "r²SCAN-D4": -62.9, "LC-ωPBE-D3(BJ)": -60.8, "ωB97M-V in C-PCM": -44.5}, "energy_without_thermal_terms_by_ωB97M-V_kJ_per_mol": -135.5, "note": "By ωB97M-V, with the thermal terms, it lies under a neighbouring minimum, and so is no barrier from that side.", "centre": "Si2", "centre's_charge": 1.79, "centre's_neighbours": [{"atoms": "Si2–N5", "group": "N(Si)(Si), which leaves", "length_ang": 1.819, "bond_order": 0.61, "charge": -1.32, "hydrogen_bonds_accepted": 0}, {"atoms": "Si2–N1", "group": "NH₃", "length_ang": 1.963, "bond_order": 0.45, "charge": -0.74, "hydrogen_bonds_accepted": 0, "angle_from_the_leaving_atom": 91}, {"atoms": "Si2–N3", "group": "NH₃", "length_ang": 1.959, "bond_order": 0.45, "charge": -0.74, "hydrogen_bonds_accepted": 0, "angle_from_the_leaving_atom": 92}, {"atoms": "Si2–F4", "group": "F", "length_ang": 1.717, "bond_order": 0.48, "charge": -0.63, "hydrogen_bonds_accepted": 0, "angle_from_the_leaving_atom": 91}, {"atoms": "Si2–O8", "group": "OH", "length_ang": 1.82, "bond_order": 0.49, "charge": -0.8, "hydrogen_bonds_accepted": 1, "angle_from_the_leaving_atom": 178}, {"atoms": "Si2–O15", "group": "OH", "length_ang": 1.719, "bond_order": 0.59, "charge": -0.88, "hydrogen_bonds_accepted": 1, "angle_from_the_leaving_atom": 93}], "other_changing_bonds": [{"atoms": "O8–H33", "length_ang": 1.263, "bond_order": 0.36}, {"atoms": "O13–H33", "length_ang": 1.149, "bond_order": 0.48}]}, {"point": "intermediate 5", "what": "an adduct", "molecules": "Si₃H₁₄N₃O₂F + H₃PO₄ + 2 H₂O", "free_energy_at_25_C_kJ_per_mol": {"ωB97M-V": -51.0, "PBE0-D3(BJ)": -50.7, "r²SCAN-D4": -60.2, "LC-ωPBE-D3(BJ)": -58.8, "ωB97M-V in C-PCM": -44.0}, "energy_without_thermal_terms_by_ωB97M-V_kJ_per_mol": -137.5, "centre": "Si2", "centre's_charge": 1.79, "centre's_neighbours": [{"atoms": "Si2–N5", "group": "N(Si)(Si), which leaves", "length_ang": 1.827, "bond_order": 0.6, "charge": -1.32, "hydrogen_bonds_accepted": 0}, {"atoms": "Si2–N1", "group": "NH₃", "length_ang": 1.969, "bond_order": 0.44, "charge": -0.74, "hydrogen_bonds_accepted": 0, "angle_from_the_leaving_atom": 91}, {"atoms": "Si2–N3", "group": "NH₃", "length_ang": 1.962, "bond_order": 0.44, "charge": -0.74, "hydrogen_bonds_accepted": 0, "angle_from_the_leaving_atom": 91}, {"atoms": "Si2–F4", "group": "F", "length_ang": 1.722, "bond_order": 0.48, "charge": -0.63, "hydrogen_bonds_accepted": 0, "angle_from_the_leaving_atom": 90}, {"atoms": "Si2–O8", "group": "OH", "length_ang": 1.789, "bond_order": 0.53, "charge": -0.84, "hydrogen_bonds_accepted": 1, "angle_from_the_leaving_atom": 178}, {"atoms": "Si2–O15", "group": "OH", "length_ang": 1.726, "bond_order": 0.58, "charge": -0.88, "hydrogen_bonds_accepted": 1, "angle_from_the_leaving_atom": 92}]}, {"point": "saddle 6", "what": "Between the two ends of its descents, H27 moves from O13 to N5.", "unstable_mode_per_cm": "994i", "that_mode_mostly_changes": ["N5–H27", "O13–H27"], "free_energy_at_25_C_kJ_per_mol": {"ωB97M-V": -25.9, "PBE0-D3(BJ)": -26.7, "r²SCAN-D4": -37.6, "LC-ωPBE-D3(BJ)": -36.7, "ωB97M-V in C-PCM": -15.1}, "energy_without_thermal_terms_by_ωB97M-V_kJ_per_mol": -109.7, "centre": "Si2", "centre's_charge": 1.79, "centre's_neighbours": [{"atoms": "Si2–N5", "group": "N(Si)(Si), which leaves", "length_ang": 1.903, "bond_order": 0.53, "charge": -1.22, "hydrogen_bonds_accepted": 1}, {"atoms": "Si2–N1", "group": "NH₃", "length_ang": 1.996, "bond_order": 0.44, "charge": -0.75, "hydrogen_bonds_accepted": 0, "angle_from_the_leaving_atom": 92}, {"atoms": "Si2–N3", "group": "NH₃", "length_ang": 1.995, "bond_order": 0.43, "charge": -0.75, "hydrogen_bonds_accepted": 0, "angle_from_the_leaving_atom": 175}, {"atoms": "Si2–F4", "group": "F", "length_ang": 1.702, "bond_order": 0.49, "charge": -0.62, "hydrogen_bonds_accepted": 0, "angle_from_the_leaving_atom": 90}, {"atoms": "Si2–O8", "group": "OH", "length_ang": 1.723, "bond_order": 0.6, "charge": -0.89, "hydrogen_bonds_accepted": 1, "angle_from_the_leaving_atom": 91}, {"atoms": "Si2–O15", "group": "OH", "length_ang": 1.738, "bond_order": 0.58, "charge": -0.86, "hydrogen_bonds_accepted": 1, "angle_from_the_leaving_atom": 97}], "other_changing_bonds": [{"atoms": "N5–H27", "length_ang": 1.354, "bond_order": 0.36}, {"atoms": "O13–H27", "length_ang": 1.177, "bond_order": 0.46}]}, {"point": "intermediate 6", "what": "an adduct", "molecules": "Si₃H₁₅N₃O₂F⁺ + H₂PO₄⁻ + 2 H₂O", "free_energy_at_25_C_kJ_per_mol": {"ωB97M-V": -48.4, "PBE0-D3(BJ)": -44.6, "r²SCAN-D4": -51.2, "LC-ωPBE-D3(BJ)": -56.6, "ωB97M-V in C-PCM": -36.0}, "energy_without_thermal_terms_by_ωB97M-V_kJ_per_mol": -149.2, "centre": "Si2", "centre's_charge": 1.8, "centre's_neighbours": [{"atoms": "Si2–N5", "group": "NH(Si)(Si), which leaves", "length_ang": 1.994, "bond_order": 0.44, "charge": -1.09, "hydrogen_bonds_accepted": 0}, {"atoms": "Si2–N1", "group": "NH₃", "length_ang": 1.941, "bond_order": 0.48, "charge": -0.76, "hydrogen_bonds_accepted": 0, "angle_from_the_leaving_atom": 88}, {"atoms": "Si2–N3", "group": "NH₃", "length_ang": 1.953, "bond_order": 0.46, "charge": -0.76, "hydrogen_bonds_accepted": 0, "angle_from_the_leaving_atom": 174}, {"atoms": "Si2–F4", "group": "F", "length_ang": 1.704, "bond_order": 0.5, "charge": -0.62, "hydrogen_bonds_accepted": 0, "angle_from_the_leaving_atom": 89}, {"atoms": "Si2–O8", "group": "OH", "length_ang": 1.712, "bond_order": 0.63, "charge": -0.92, "hydrogen_bonds_accepted": 0, "angle_from_the_leaving_atom": 92}, {"atoms": "Si2–O15", "group": "OH", "length_ang": 1.74, "bond_order": 0.57, "charge": -0.85, "hydrogen_bonds_accepted": 2, "angle_from_the_leaving_atom": 92}]}, {"point": "saddle 7", "what": "Between the two ends of its descents, Si2–N5 breaks.", "unstable_mode_per_cm": "75i", "that_mode_mostly_changes": ["Si2–N5"], "free_energy_at_25_C_kJ_per_mol": {"ωB97M-V": -31.2, "PBE0-D3(BJ)": -26.9, "r²SCAN-D4": -35.5, "LC-ωPBE-D3(BJ)": -32.9, "ωB97M-V in C-PCM": -25.7}, "energy_without_thermal_terms_by_ωB97M-V_kJ_per_mol": -121.8, "centre": "Si2", "centre's_charge": 1.86, "centre's_neighbours": [{"atoms": "Si2–N5", "group": "NH(Si)(Si), which leaves", "length_ang": 2.701, "bond_order": 0.12, "charge": -1.16, "hydrogen_bonds_accepted": 0}, {"atoms": "Si2–N1", "group": "NH₃", "length_ang": 1.869, "bond_order": 0.53, "charge": -0.78, "hydrogen_bonds_accepted": 0, "angle_from_the_leaving_atom": 177}, {"atoms": "Si2–N3", "group": "NH₃", "length_ang": 1.919, "bond_order": 0.49, "charge": -0.77, "hydrogen_bonds_accepted": 0, "angle_from_the_leaving_atom": 87}, {"atoms": "Si2–F4", "group": "F", "length_ang": 1.683, "bond_order": 0.54, "charge": -0.62, "hydrogen_bonds_accepted": 0, "angle_from_the_leaving_atom": 83}, {"atoms": "Si2–O8", "group": "OH", "length_ang": 1.688, "bond_order": 0.66, "charge": -0.86, "hydrogen_bonds_accepted": 1, "angle_from_the_leaving_atom": 79}, {"atoms": "Si2–O15", "group": "OH", "length_ang": 1.681, "bond_order": 0.7, "charge": -0.9, "hydrogen_bonds_accepted": 0, "angle_from_the_leaving_atom": 81}]}, {"point": "the products' complex", "molecules": "SiH₈N₂O₂F⁺ + H₂PO₄⁻ + Si₂H₇N + 2 H₂O", "free_energy_at_25_C_kJ_per_mol": {"ωB97M-V": -79.5, "PBE0-D3(BJ)": -82.7, "r²SCAN-D4": -90.4, "LC-ωPBE-D3(BJ)": -85.2, "ωB97M-V in C-PCM": -63.7}, "energy_without_thermal_terms_by_ωB97M-V_kJ_per_mol": -169.0, "centre": "Si2", "centre's_charge": 1.9, "centre's_neighbours": [{"atoms": "Si2–N5", "group": "NH(Si)(Si), which leaves", "length_ang": 4.276, "bond_order": 0, "charge": -1.15, "hydrogen_bonds_accepted": 1}, {"atoms": "Si2–N1", "group": "NH₃", "length_ang": 1.946, "bond_order": 0.46, "charge": -0.76, "hydrogen_bonds_accepted": 0}, {"atoms": "Si2–N3", "group": "NH₃", "length_ang": 1.908, "bond_order": 0.49, "charge": -0.78, "hydrogen_bonds_accepted": 0}, {"atoms": "Si2–F4", "group": "F", "length_ang": 1.637, "bond_order": 0.58, "charge": -0.6, "hydrogen_bonds_accepted": 0}, {"atoms": "Si2–O8", "group": "OH", "length_ang": 1.63, "bond_order": 0.78, "charge": -0.93, "hydrogen_bonds_accepted": 0}, {"atoms": "Si2–O15", "group": "OH", "length_ang": 1.664, "bond_order": 0.7, "charge": -0.87, "hydrogen_bonds_accepted": 1}]}], "another_path": {"mechanism": "associative: the centre takes a new group, and the bond breaks afterwards", "points": ["the reactants' complex", {"point": "saddle 8", "what": "Between the two ends of its descents, Si2–O9 forms, H31 moves from O8 to O12, H34 moves from O16 to O8 and H36 moves from O9 to O16.", "unstable_mode_per_cm": "452i", "that_mode_mostly_changes": ["O16–H36", "O9–H36"], "free_energy_at_25_C_kJ_per_mol": {"ωB97M-V": 30.4, "PBE0-D3(BJ)": 22.5, "r²SCAN-D4": 17.1, "LC-ωPBE-D3(BJ)": 20.7, "ωB97M-V in C-PCM": 46.9}, "energy_without_thermal_terms_by_ωB97M-V_kJ_per_mol": -51.3, "centre": "Si2", "centre's_charge": 1.8, "centre's_neighbours": [{"atoms": "Si2–N5", "group": "N(Si)(Si), which leaves", "length_ang": 1.726, "bond_order": 0.77, "charge": -1.32, "hydrogen_bonds_accepted": 0}, {"atoms": "Si2–N1", "group": "NH₃", "length_ang": 1.842, "bond_order": 0.56, "charge": -0.78, "hydrogen_bonds_accepted": 0, "angle_from_the_leaving_atom": 112}, {"atoms": "Si2–N3", "group": "NH₂", "length_ang": 1.71, "bond_order": 0.85, "charge": -1.0, "hydrogen_bonds_accepted": 1, "angle_from_the_leaving_atom": 130}, {"atoms": "Si2–F4", "group": "F", "length_ang": 1.686, "bond_order": 0.51, "charge": -0.62, "hydrogen_bonds_accepted": 0, "angle_from_the_leaving_atom": 96}, {"atoms": "Si2–O9", "group": "OH(P)", "length_ang": 2.014, "bond_order": 0.33, "charge": -0.87, "hydrogen_bonds_accepted": 0, "angle_from_the_leaving_atom": 87}], "other_changing_bonds": [{"atoms": "O8–H34", "length_ang": 1.617, "bond_order": 0.15}, {"atoms": "O9–H36", "length_ang": 1.156, "bond_order": 0.47}, {"atoms": "O16–H36", "length_ang": 1.276, "bond_order": 0.36}]}, {"point": "intermediate 7", "what": "an adduct", "molecules": "Si₃H₁₃PN₃O₄F + 4 H₂O", "free_energy_at_25_C_kJ_per_mol": {"ωB97M-V": -19.3, "PBE0-D3(BJ)": -23.2, "r²SCAN-D4": -22.6, "LC-ωPBE-D3(BJ)": -26.9, "ωB97M-V in C-PCM": -15.0}, "energy_without_thermal_terms_by_ωB97M-V_kJ_per_mol": -101.9, "centre": "Si2", "centre's_charge": 1.81, "centre's_neighbours": [{"atoms": "Si2–N5", "group": "N(Si)(Si), which leaves", "length_ang": 1.741, "bond_order": 0.75, "charge": -1.31, "hydrogen_bonds_accepted": 0}, {"atoms": "Si2–N1", "group": "NH₂", "length_ang": 1.726, "bond_order": 0.8, "charge": -1.0, "hydrogen_bonds_accepted": 1, "angle_from_the_leaving_atom": 125}, {"atoms": "Si2–N3", "group": "NH₃", "length_ang": 1.876, "bond_order": 0.52, "charge": -0.77, "hydrogen_bonds_accepted": 0, "angle_from_the_leaving_atom": 115}, {"atoms": "Si2–F4", "group": "F", "length_ang": 1.72, "bond_order": 0.47, "charge": -0.63, "hydrogen_bonds_accepted": 0, "angle_from_the_leaving_atom": 92}, {"atoms": "Si2–O9", "group": "O(P)", "length_ang": 1.791, "bond_order": 0.48, "charge": -0.98, "hydrogen_bonds_accepted": 0, "angle_from_the_leaving_atom": 90}]}, {"point": "saddle 9", "what": "Between the two ends of its descents, H18 moves from O8 to N1 and H31 moves from O12 to O8.", "unstable_mode_per_cm": "390i", "that_mode_mostly_changes": ["N1–H18", "O12–H31", "O8–H18"], "free_energy_at_25_C_kJ_per_mol": {"ωB97M-V": -0.2, "PBE0-D3(BJ)": -11.3, "r²SCAN-D4": -12.7, "LC-ωPBE-D3(BJ)": -10.7, "ωB97M-V in C-PCM": 12.9}, "energy_without_thermal_terms_by_ωB97M-V_kJ_per_mol": -80.4, "centre": "Si2", "centre's_charge": 1.82, "centre's_neighbours": [{"atoms": "Si2–N5", "group": "N(Si)(Si), which leaves", "length_ang": 1.74, "bond_order": 0.77, "charge": -1.31, "hydrogen_bonds_accepted": 0}, {"atoms": "Si2–N1", "group": "NH₂", "length_ang": 1.768, "bond_order": 0.71, "charge": -0.95, "hydrogen_bonds_accepted": 1, "angle_from_the_leaving_atom": 123}, {"atoms": "Si2–N3", "group": "NH₃", "length_ang": 1.859, "bond_order": 0.55, "charge": -0.78, "hydrogen_bonds_accepted": 0, "angle_from_the_leaving_atom": 118}, {"atoms": "Si2–F4", "group": "F", "length_ang": 1.727, "bond_order": 0.47, "charge": -0.63, "hydrogen_bonds_accepted": 0, "angle_from_the_leaving_atom": 91}, {"atoms": "Si2–O9", "group": "O(P)", "length_ang": 1.767, "bond_order": 0.51, "charge": -0.99, "hydrogen_bonds_accepted": 0, "angle_from_the_leaving_atom": 91}], "other_changing_bonds": [{"atoms": "N1–H18", "length_ang": 1.481, "bond_order": 0.28}, {"atoms": "O8–H18", "length_ang": 1.097, "bond_order": 0.56}, {"atoms": "O8–H31", "length_ang": 1.097, "bond_order": 0.54}, {"atoms": "O12–H31", "length_ang": 1.359, "bond_order": 0.29}]}, {"point": "intermediate 8", "what": "an adduct", "molecules": "Si₃H₁₃PN₃O₄F + 4 H₂O", "free_energy_at_25_C_kJ_per_mol": {"ωB97M-V": -42.3, "PBE0-D3(BJ)": -48.1, "r²SCAN-D4": -47.7, "LC-ωPBE-D3(BJ)": -51.1, "ωB97M-V in C-PCM": -32.6}, "energy_without_thermal_terms_by_ωB97M-V_kJ_per_mol": -127.3, "centre": "Si2", "centre's_charge": 1.85, "centre's_neighbours": [{"atoms": "Si2–N5", "group": "N(Si)(Si), which leaves", "length_ang": 1.728, "bond_order": 0.73, "charge": -1.34, "hydrogen_bonds_accepted": 0}, {"atoms": "Si2–N1", "group": "NH₃", "length_ang": 1.915, "bond_order": 0.5, "charge": -0.77, "hydrogen_bonds_accepted": 0, "angle_from_the_leaving_atom": 97}, {"atoms": "Si2–N3", "group": "NH₃", "length_ang": 1.944, "bond_order": 0.47, "charge": -0.76, "hydrogen_bonds_accepted": 0, "angle_from_the_leaving_atom": 96}, {"atoms": "Si2–F4", "group": "F", "length_ang": 1.642, "bond_order": 0.6, "charge": -0.59, "hydrogen_bonds_accepted": 0, "angle_from_the_leaving_atom": 118}, {"atoms": "Si2–O9", "group": "O(P)", "length_ang": 1.655, "bond_order": 0.68, "charge": -0.98, "hydrogen_bonds_accepted": 0, "angle_from_the_leaving_atom": 111}]}, {"point": "saddle 10", "what": "Between the two ends of its descents, Si2–O8 forms.", "unstable_mode_per_cm": "87i", "that_mode_mostly_changes": ["Si2–O8"], "free_energy_at_25_C_kJ_per_mol": {"ωB97M-V": -20.6, "PBE0-D3(BJ)": -21.9, "r²SCAN-D4": -23.2, "LC-ωPBE-D3(BJ)": -27.8, "ωB97M-V in C-PCM": -9.8}, "energy_without_thermal_terms_by_ωB97M-V_kJ_per_mol": -111.4, "centre": "Si2", "centre's_charge": 1.83, "centre's_neighbours": [{"atoms": "Si2–N5", "group": "N(Si)(Si), which leaves", "length_ang": 1.741, "bond_order": 0.78, "charge": -1.29, "hydrogen_bonds_accepted": 0}, {"atoms": "Si2–N1", "group": "NH₃", "length_ang": 1.882, "bond_order": 0.55, "charge": -0.76, "hydrogen_bonds_accepted": 0, "angle_from_the_leaving_atom": 149}, {"atoms": "Si2–N3", "group": "NH₃", "length_ang": 1.855, "bond_order": 0.54, "charge": -0.78, "hydrogen_bonds_accepted": 0, "angle_from_the_leaving_atom": 110}, {"atoms": "Si2–F4", "group": "F", "length_ang": 1.701, "bond_order": 0.5, "charge": -0.61, "hydrogen_bonds_accepted": 0, "angle_from_the_leaving_atom": 91}, {"atoms": "Si2–O8", "group": "OH₂", "length_ang": 2.944, "bond_order": 0.06, "charge": -0.8, "hydrogen_bonds_accepted": 1, "angle_from_the_leaving_atom": 82}, {"atoms": "Si2–O9", "group": "O(P)", "length_ang": 1.714, "bond_order": 0.58, "charge": -0.98, "hydrogen_bonds_accepted": 0, "angle_from_the_leaving_atom": 91}]}, {"point": "intermediate 9", "what": "an adduct", "molecules": "Si₃H₁₅PN₃O₅F + 3 H₂O", "free_energy_at_25_C_kJ_per_mol": {"ωB97M-V": -56.0, "PBE0-D3(BJ)": -56.5, "r²SCAN-D4": -61.9, "LC-ωPBE-D3(BJ)": -65.9, "ωB97M-V in C-PCM": -44.0}, "energy_without_thermal_terms_by_ωB97M-V_kJ_per_mol": -154.7, "centre": "Si2", "centre's_charge": 1.79, "centre's_neighbours": [{"atoms": "Si2–N5", "group": "N(Si)(Si), which leaves", "length_ang": 1.8, "bond_order": 0.65, "charge": -1.32, "hydrogen_bonds_accepted": 0}, {"atoms": "Si2–N1", "group": "NH₃", "length_ang": 1.952, "bond_order": 0.48, "charge": -0.76, "hydrogen_bonds_accepted": 0, "angle_from_the_leaving_atom": 177}, {"atoms": "Si2–N3", "group": "NH₃", "length_ang": 1.936, "bond_order": 0.47, "charge": -0.75, "hydrogen_bonds_accepted": 0, "angle_from_the_leaving_atom": 93}, {"atoms": "Si2–F4", "group": "F", "length_ang": 1.699, "bond_order": 0.49, "charge": -0.62, "hydrogen_bonds_accepted": 0, "angle_from_the_leaving_atom": 92}, {"atoms": "Si2–O8", "group": "OH₂", "length_ang": 1.893, "bond_order": 0.41, "charge": -0.69, "hydrogen_bonds_accepted": 0, "angle_from_the_leaving_atom": 94}, {"atoms": "Si2–O9", "group": "O(P)", "length_ang": 1.722, "bond_order": 0.56, "charge": -0.99, "hydrogen_bonds_accepted": 0, "angle_from_the_leaving_atom": 92}]}, {"point": "saddle 11", "what": "Between the two ends of its descents, H28 moves from O8 to O16 and H37 moves from O16 to O12.", "unstable_mode_per_cm": "143i", "that_mode_mostly_changes": ["O12–H37", "O8–H28", "O16–H37"], "free_energy_at_25_C_kJ_per_mol": {"ωB97M-V": -57.0, "PBE0-D3(BJ)": -61.6, "r²SCAN-D4": -69.8, "LC-ωPBE-D3(BJ)": -69.2, "ωB97M-V in C-PCM": -48.4}, "energy_without_thermal_terms_by_ωB97M-V_kJ_per_mol": -144.9, "note": "By ωB97M-V, with the thermal terms, it lies under a neighbouring minimum, and so is no barrier from that side.", "centre": "Si2", "centre's_charge": 1.79, "centre's_neighbours": [{"atoms": "Si2–N5", "group": "N(Si)(Si), which leaves", "length_ang": 1.816, "bond_order": 0.62, "charge": -1.32, "hydrogen_bonds_accepted": 0}, {"atoms": "Si2–N1", "group": "NH₃", "length_ang": 1.968, "bond_order": 0.46, "charge": -0.76, "hydrogen_bonds_accepted": 0, "angle_from_the_leaving_atom": 176}, {"atoms": "Si2–N3", "group": "NH₃", "length_ang": 1.972, "bond_order": 0.45, "charge": -0.75, "hydrogen_bonds_accepted": 0, "angle_from_the_leaving_atom": 91}, {"atoms": "Si2–F4", "group": "F", "length_ang": 1.711, "bond_order": 0.48, "charge": -0.63, "hydrogen_bonds_accepted": 0, "angle_from_the_leaving_atom": 92}, {"atoms": "Si2–O8", "group": "OH", "length_ang": 1.777, "bond_order": 0.54, "charge": -0.83, "hydrogen_bonds_accepted": 1, "angle_from_the_leaving_atom": 97}, {"atoms": "Si2–O9", "group": "O(P)", "length_ang": 1.751, "bond_order": 0.53, "charge": -0.98, "hydrogen_bonds_accepted": 0, "angle_from_the_leaving_atom": 92}], "other_changing_bonds": [{"atoms": "O8–H28", "length_ang": 1.402, "bond_order": 0.26}, {"atoms": "O12–H37", "length_ang": 1.343, "bond_order": 0.3}, {"atoms": "O16–H28", "length_ang": 1.074, "bond_order": 0.57}, {"atoms": "O16–H37", "length_ang": 1.102, "bond_order": 0.53}], "other_imaginary_modes_counted_as_real_per_cm": ["20i"]}, {"point": "intermediate 10", "what": "an adduct", "molecules": "Si₃H₁₅PN₃O₅F + 3 H₂O", "free_energy_at_25_C_kJ_per_mol": {"ωB97M-V": -64.9, "PBE0-D3(BJ)": -64.4, "r²SCAN-D4": -70.2, "LC-ωPBE-D3(BJ)": -73.3, "ωB97M-V in C-PCM": -62.2}, "energy_without_thermal_terms_by_ωB97M-V_kJ_per_mol": -161.1, "centre": "Si2", "centre's_charge": 1.78, "centre's_neighbours": [{"atoms": "Si2–N5", "group": "N(Si)(Si), which leaves", "length_ang": 1.817, "bond_order": 0.62, "charge": -1.32, "hydrogen_bonds_accepted": 0}, {"atoms": "Si2–N1", "group": "NH₃", "length_ang": 1.957, "bond_order": 0.46, "charge": -0.75, "hydrogen_bonds_accepted": 0, "angle_from_the_leaving_atom": 177}, {"atoms": "Si2–N3", "group": "NH₃", "length_ang": 1.978, "bond_order": 0.44, "charge": -0.75, "hydrogen_bonds_accepted": 0, "angle_from_the_leaving_atom": 91}, {"atoms": "Si2–F4", "group": "F", "length_ang": 1.714, "bond_order": 0.48, "charge": -0.63, "hydrogen_bonds_accepted": 0, "angle_from_the_leaving_atom": 92}, {"atoms": "Si2–O8", "group": "OH", "length_ang": 1.749, "bond_order": 0.59, "charge": -0.88, "hydrogen_bonds_accepted": 1, "angle_from_the_leaving_atom": 97}, {"atoms": "Si2–O9", "group": "O(P)", "length_ang": 1.79, "bond_order": 0.48, "charge": -0.97, "hydrogen_bonds_accepted": 0, "angle_from_the_leaving_atom": 91}]}, {"point": "saddle 12", "what": "Between the two ends of its descents, Si2–O9 breaks.", "unstable_mode_per_cm": "72i", "that_mode_mostly_changes": ["Si2–O9"], "free_energy_at_25_C_kJ_per_mol": {"ωB97M-V": -26.6, "PBE0-D3(BJ)": -21.5, "r²SCAN-D4": -31.9, "LC-ωPBE-D3(BJ)": -27.7, "ωB97M-V in C-PCM": -17.8}, "energy_without_thermal_terms_by_ωB97M-V_kJ_per_mol": -127.2, "centre": "Si2", "centre's_charge": 1.81, "centre's_neighbours": [{"atoms": "Si2–N5", "group": "N(Si)(Si), which leaves", "length_ang": 1.758, "bond_order": 0.68, "charge": -1.34, "hydrogen_bonds_accepted": 0}, {"atoms": "Si2–N1", "group": "NH₃", "length_ang": 1.907, "bond_order": 0.5, "charge": -0.76, "hydrogen_bonds_accepted": 0, "angle_from_the_leaving_atom": 98}, {"atoms": "Si2–N3", "group": "NH₃", "length_ang": 1.929, "bond_order": 0.48, "charge": -0.75, "hydrogen_bonds_accepted": 0, "angle_from_the_leaving_atom": 97}, {"atoms": "Si2–F4", "group": "F", "length_ang": 1.673, "bond_order": 0.54, "charge": -0.61, "hydrogen_bonds_accepted": 0, "angle_from_the_leaving_atom": 100}, {"atoms": "Si2–O8", "group": "OH", "length_ang": 1.682, "bond_order": 0.68, "charge": -0.88, "hydrogen_bonds_accepted": 1, "angle_from_the_leaving_atom": 102}, {"atoms": "Si2–O9", "group": "O(P)", "length_ang": 2.485, "bond_order": 0.17, "charge": -1.03, "hydrogen_bonds_accepted": 1, "angle_from_the_leaving_atom": 174}]}, "intermediate 3", "saddle 4", "intermediate 4", "saddle 5", "intermediate 5", "saddle 6", "intermediate 6", "saddle 7", "the products' complex"]}, "other_minima": [{"point": "intermediate 11", "what": "an adduct", "molecules": "Si₃H₁₅PN₃O₅F + 3 H₂O", "free_energy_at_25_C_kJ_per_mol": {"ωB97M-V": -63.8, "PBE0-D3(BJ)": -60.1, "r²SCAN-D4": -65.3, "LC-ωPBE-D3(BJ)": -73.7, "ωB97M-V in C-PCM": -54.9}, "energy_without_thermal_terms_by_ωB97M-V_kJ_per_mol": -165.1, "centre": "Si2", "centre's_charge": 1.79, "centre's_neighbours": [{"atoms": "Si2–N5", "group": "NH(Si)(Si), which leaves", "length_ang": 1.986, "bond_order": 0.44, "charge": -1.08, "hydrogen_bonds_accepted": 0}, {"atoms": "Si2–N1", "group": "NH₃", "length_ang": 1.929, "bond_order": 0.48, "charge": -0.76, "hydrogen_bonds_accepted": 0, "angle_from_the_leaving_atom": 177}, {"atoms": "Si2–N3", "group": "NH₃", "length_ang": 1.946, "bond_order": 0.49, "charge": -0.76, "hydrogen_bonds_accepted": 0, "angle_from_the_leaving_atom": 89}, {"atoms": "Si2–F4", "group": "F", "length_ang": 1.7, "bond_order": 0.5, "charge": -0.62, "hydrogen_bonds_accepted": 0, "angle_from_the_leaving_atom": 90}, {"atoms": "Si2–O8", "group": "OH", "length_ang": 1.728, "bond_order": 0.59, "charge": -0.86, "hydrogen_bonds_accepted": 1, "angle_from_the_leaving_atom": 91}, {"atoms": "Si2–O9", "group": "O(P)", "length_ang": 1.711, "bond_order": 0.57, "charge": -1.0, "hydrogen_bonds_accepted": 0, "angle_from_the_leaving_atom": 88}]}], "net_reaction": {"about": "That bond's reaction with the neutral reagent, between separate molecules in the continuum with no explicit water, each at 1 mol/L but for water, which is pure. Against eight measured equilibria, ωB97M-V's net reactions are 28 kJ/mol (109%) too favourable for the four in which HF replaces a borate's OH, and 6 (47%) off on average for the rest.", "smiles": "N[Si](N)(F)N([SiH3])[SiH3] + O >> N[Si](N)(O)F + [SiH3]N[SiH3]", "free_energy_at_25_C_kJ_per_mol": {"ωB97M-V": -40.2, "PBE0-D3(BJ)": -36.4, "r²SCAN-D4": -42.7, "LC-ωPBE-D3(BJ)": -33.9, "CCSD(T)": -40.5, "ωB97M-V in C-PCM": -43.6}, "energy_without_thermal_terms_by_ωB97M-V_kJ_per_mol": -21.1}, "other_saddles_or_held_points": {"about": "These are the structures' own B3LYP-D4 energies, with no thermal terms, above the reactants' complex. None is on the paths above.", "list": [{"between": ["intermediate 11", "intermediate 10"], "is_a_saddle": true, "energy_kJ_per_mol": -44.6, "changing_bonds_ang": ["N–H 1.44", "O–H 1.34", "O–H 1.13", "O–H 1.10"]}]}, "starts_in_the_search": 9788, "doubts": ["Some of these results are doubtful; see the notes after them."], "series": ["Si–N(SiH₃)₂, with NH₂ or F on the centre, in which what changes is the number of F groups on the centre", "Si(NH₂)₂F–N(SiH₃)₂ with each etchant"], "structures_ang": {"the separate cluster": ["N -1.339 1.796 0.476", "Si -0.889 0.515 -0.531", "N -0.374 1.101 -2.033", "F -2.151 -0.463 -0.886", "N 0.255 -0.498 0.272", "Si 1.893 -0.564 -0.332", "Si -0.179 -1.486 1.644", "H -2.050 2.472 0.205", "H -1.213 1.762 1.484", "H -0.314 0.521 -2.866", "H 0.158 1.963 -2.122", "H 2.510 0.783 -0.389", "H 2.661 -1.410 0.616", "H 1.971 -1.177 -1.681", "H 0.676 -1.174 2.817", "H -0.023 -2.931 1.339", "H -1.594 -1.210 1.988"], "the reactants' complex": ["N -2.241 0.338 0.291", "Si -1.325 0.677 -1.240", "N -0.787 -0.757 -1.963", "F -2.579 1.099 -2.180", "N -0.363 2.062 -1.066", "Si 0.334 2.681 0.426", "Si -0.019 3.012 -2.511", "O 4.109 -0.063 1.633", "O 0.648 -0.216 0.412", "P 0.585 -1.128 1.729", "O 0.763 -2.622 1.207", "O 1.727 -0.834 2.652", "O -0.819 -0.908 2.251", "O -1.237 -3.212 -0.421", "O -2.849 -2.667 1.765", "O 2.940 -0.136 -0.810", "H -2.690 1.181 0.674", "H -3.004 -0.328 0.105", "H -2.871 -3.409 2.387", "H -1.136 -0.956 -2.901", "H 1.769 2.357 0.564", "H -0.439 2.205 1.591", "H 0.217 4.161 0.340", "H -0.959 4.150 -2.647", "H -0.138 2.126 -3.692", "H 1.363 3.535 -2.396", "H -1.242 -2.395 -0.969", "H 4.286 0.841 1.934", "H -1.675 -0.097 1.080", "H 0.193 -1.018 -1.879", "H 3.251 -0.319 2.065", "H -1.944 -3.078 0.254", "H -2.109 -2.088 2.073", "H 3.504 -0.099 0.008", "H 0.034 -2.905 0.568", "H 1.528 -0.222 -0.089", "H 3.175 -0.969 -1.247"], "saddle 1": ["N 1.616 -0.522 1.839", "Si 1.315 -2.149 1.082", "N 2.443 -2.555 -0.083", "F 1.598 -3.102 2.356", "N -0.327 -2.240 0.673", "Si -0.959 -2.517 -0.944", "Si -1.537 -2.240 1.957", "O 2.890 1.585 0.398", "O -1.217 3.384 1.001", "P -0.850 1.845 0.687", "O -0.577 1.097 1.957", "O -2.153 1.221 0.035", "O 0.274 1.933 -0.322", "O 1.204 -0.330 -1.566", "O -0.209 2.961 -2.786", "O -2.753 2.101 -2.363", "H 2.061 -0.601 2.763", "H 2.237 0.102 1.272", "H 2.504 -2.014 -0.943", "H 3.311 -3.023 0.167", "H -1.518 -1.286 -1.541", "H 0.069 -3.108 -1.823", "H -2.081 -3.481 -0.784", "H -0.927 -1.666 3.175", "H -1.979 -3.627 2.242", "H -2.710 -1.450 1.524", "H 3.192 2.258 1.025", "H 1.972 1.854 0.151", "H -1.916 3.491 1.668", "H 0.734 0.053 1.964", "H -2.407 1.582 -0.874", "H 0.815 0.474 -1.152", "H 0.788 -0.383 -2.438", "H 0.286 2.425 -3.424", "H 0.042 2.603 -1.897", "H -3.355 2.861 -2.351", "H -1.874 2.465 -2.644"], "intermediate 1": ["N 0.548 -1.879 -0.418", "Si 1.442 -0.312 0.059", "N 1.339 1.085 -0.953", "F 2.784 -0.893 -0.819", "N 2.229 -0.449 1.600", "Si 1.668 0.483 2.967", "Si 3.648 -1.457 1.747", "O -1.613 -1.508 -2.158", "O -1.679 2.014 0.036", "P -2.861 1.547 -0.782", "O -2.623 1.892 -2.318", "O -4.157 2.424 -0.443", "O -3.268 0.108 -0.607", "O -2.157 -1.303 1.417", "O -0.144 0.213 0.875", "O -0.373 0.777 -3.161", "H 1.176 -2.550 -0.871", "H -0.263 -1.725 -1.075", "H 2.205 1.360 -1.412", "H 0.845 1.912 -0.620", "H 2.782 0.536 3.948", "H 1.342 1.877 2.585", "H 0.498 -0.119 3.653", "H 4.876 -0.840 1.185", "H 3.436 -2.776 1.104", "H 3.885 -1.694 3.194", "H -1.763 1.522 -2.683", "H -1.207 -0.808 -2.712", "H 0.149 -2.357 0.399", "H 0.293 0.868 -2.422", "H -4.005 3.385 -0.444", "H -2.586 -1.113 2.266", "H -2.270 -1.014 -1.614", "H -0.727 0.989 0.505", "H -0.831 -0.454 1.211", "H -2.685 -0.812 0.734", "H 0.067 1.074 -3.971"], "saddle 2": ["N 0.340 -1.784 -0.984", "Si 1.350 -0.688 -0.101", "N 1.671 1.047 -0.768", "F 2.703 -1.171 -1.052", "N 2.195 -0.992 1.394", "Si 1.566 -0.335 2.885", "Si 3.666 -1.931 1.360", "O -3.626 -0.417 -1.106", "O -1.033 2.225 0.543", "P -1.743 2.609 -0.767", "O -0.882 2.055 -1.971", "O -1.637 4.194 -0.898", "O -3.184 2.240 -0.869", "O -2.221 -1.497 0.971", "O -0.065 0.030 0.735", "O -1.368 -0.326 -2.713", "H -0.509 -2.129 -0.540", "H 0.804 -2.538 -1.486", "H 2.509 1.081 -1.357", "H 1.815 1.722 -0.007", "H 2.583 -0.598 3.937", "H 1.381 1.135 2.827", "H 0.303 -0.969 3.337", "H 4.825 -1.191 0.800", "H 3.500 -3.199 0.609", "H 4.011 -2.291 2.759", "H -2.229 -0.506 -2.268", "H -4.544 -0.637 -1.323", "H -0.708 -0.856 -2.190", "H 0.884 1.423 -1.325", "H -0.752 4.562 -0.733", "H -2.692 -1.382 1.810", "H -3.587 0.570 -1.004", "H -0.541 1.154 0.631", "H -0.855 -0.565 0.887", "H -2.825 -1.136 0.274", "H -1.106 1.092 -2.296"], "intermediate 2": ["N 1.322 -0.462 0.095", "Si 1.204 1.094 0.929", "N -0.002 1.689 -0.529", "F 2.113 0.452 2.238", "N 2.356 2.373 0.644", "Si 4.034 2.030 1.000", "Si 1.982 4.008 0.183", "O -0.687 -4.412 -0.670", "O -3.227 -2.188 0.709", "P -2.083 -1.149 0.549", "O -0.726 -1.922 0.734", "O -2.294 -0.227 1.814", "O -2.088 -0.365 -0.726", "O -0.128 1.359 1.936", "O -3.310 -3.795 -1.247", "O -2.972 -1.680 -2.974", "H 1.294 -0.446 -0.926", "H 2.131 -1.016 0.377", "H 0.478 1.798 -1.428", "H -0.470 2.578 -0.329", "H 4.392 2.223 2.427", "H 4.394 0.655 0.584", "H 4.849 2.985 0.203", "H 2.933 4.932 0.846", "H 2.073 4.221 -1.286", "H 0.601 4.347 0.607", "H -0.071 -4.346 -1.415", "H -0.583 -3.569 -0.181", "H -3.311 -2.871 -0.078", "H 0.140 -1.343 0.468", "H -1.564 0.451 1.905", "H -0.768 1.009 -0.689", "H 0.092 1.258 2.875", "H -2.666 -1.126 -2.215", "H -2.390 -4.149 -1.165", "H -3.790 -1.261 -3.281", "H -3.258 -3.136 -1.984"], "saddle 3": ["N 0.830 0.076 -1.349", "Si 0.827 1.076 0.115", "N -0.515 2.225 -0.774", "F 1.868 -0.086 0.873", "N 1.970 2.367 0.337", "Si 3.673 1.959 0.305", "Si 1.585 4.013 0.759", "O -0.672 -3.739 0.294", "O -3.665 -1.867 -1.222", "P -2.534 -0.831 -0.943", "O -1.170 -1.527 -1.280", "O -2.573 -0.636 0.634", "O -2.723 0.447 -1.680", "O -0.374 0.799 1.263", "O -3.394 -4.085 0.052", "O 0.932 -2.395 2.214", "H 0.718 0.566 -2.239", "H 1.649 -0.528 -1.430", "H -0.133 2.748 -1.569", "H -0.939 2.912 -0.142", "H 4.191 1.480 1.610", "H 3.952 0.947 -0.739", "H 4.407 3.205 -0.040", "H 2.606 4.525 1.704", "H 1.555 4.909 -0.427", "H 0.251 4.062 1.407", "H -0.138 -4.409 -0.159", "H -0.743 -2.988 -0.340", "H -3.587 -2.768 -0.734", "H -0.300 -0.854 -1.322", "H -1.820 -0.067 0.958", "H -1.311 1.675 -1.147", "H -0.070 0.282 2.026", "H 1.288 -1.636 1.718", "H -2.414 -4.117 0.189", "H 0.378 -2.878 1.564", "H -3.605 -4.863 -0.488"], "intermediate 3": ["N 0.682 -2.211 0.211", "Si 1.026 -0.313 0.253", "N 1.172 1.590 -0.114", "F 1.543 -0.505 -1.298", "N 2.325 -0.372 1.404", "Si 1.925 -0.120 3.083", "Si 3.953 -0.677 0.862", "O -1.353 -2.420 -1.893", "O -1.839 2.119 0.712", "P -2.273 2.224 -0.728", "O -1.174 2.109 -1.751", "O -2.999 3.625 -1.016", "O -3.442 1.178 -1.022", "O -2.900 -1.178 0.109", "O -0.485 -0.121 0.880", "O -0.936 -0.083 -3.331", "H 0.313 -2.561 1.100", "H 1.517 -2.764 -0.005", "H 2.087 1.831 -0.507", "H 1.049 2.171 0.721", "H 3.178 -0.110 3.872", "H 1.221 1.175 3.264", "H 1.038 -1.196 3.595", "H 4.020 -1.958 0.111", "H 4.849 -0.750 2.037", "H 4.422 0.401 -0.047", "H -1.053 0.718 -2.759", "H -1.198 -1.601 -2.423", "H -0.022 -2.425 -0.523", "H 0.452 1.895 -0.797", "H -3.708 3.841 -0.386", "H -3.475 -1.494 0.822", "H -2.050 -2.156 -1.260", "H -0.926 0.779 0.915", "H -2.041 -0.939 0.532", "H -3.301 0.284 -0.591", "H -1.597 0.013 -4.032"], "saddle 4": ["N 0.352 -2.366 0.485", "Si 1.025 -0.593 0.140", "N 1.363 1.065 -0.751", "F 1.843 -1.296 -1.123", "N 2.221 -0.498 1.402", "Si 1.724 0.172 2.933", "Si 3.844 -1.055 1.104", "O -0.868 -1.140 -1.897", "O -1.885 2.099 -0.027", "P -2.938 1.676 -1.152", "O -2.531 2.217 -2.490", "O -4.248 2.512 -0.733", "O -3.201 0.192 -1.058", "O -2.637 -1.226 1.160", "O -0.368 0.089 0.756", "O -0.135 1.217 -3.238", "H -0.080 -2.470 1.408", "H 1.089 -3.074 0.418", "H 0.836 1.170 -1.641", "H 2.353 1.164 -0.995", "H 2.875 0.110 3.865", "H 1.301 1.590 2.808", "H 0.600 -0.595 3.527", "H 4.467 -0.320 -0.027", "H 3.869 -2.503 0.773", "H 4.660 -0.833 2.320", "H -1.011 1.649 -3.055", "H -0.556 -0.495 -2.562", "H -0.359 -2.610 -0.214", "H 1.119 1.870 -0.166", "H -4.639 2.232 0.113", "H -3.148 -0.927 1.927", "H -1.718 -0.750 -1.592", "H -1.266 1.363 0.254", "H -1.136 -0.477 1.039", "H -2.982 -0.704 0.389", "H 0.162 1.544 -4.099"], "intermediate 4": ["N 0.288 -2.366 0.431", "Si 0.851 -0.564 -0.029", "N 1.317 1.190 -0.709", "F 1.927 -1.218 -1.164", "N 2.095 -0.512 1.271", "Si 1.633 0.147 2.803", "Si 3.689 -1.108 0.960", "O -0.418 -0.744 -1.485", "O -1.888 2.130 0.083", "P -2.799 1.657 -1.136", "O -2.355 2.288 -2.422", "O -4.232 2.303 -0.806", "O -2.879 0.143 -1.113", "O -2.728 -1.250 1.221", "O -0.396 0.148 0.920", "O -0.118 1.081 -3.370", "H 0.131 -2.472 1.438", "H 1.012 -3.046 0.179", "H 0.942 1.406 -1.642", "H 2.334 1.286 -0.777", "H 2.811 0.076 3.711", "H 1.235 1.578 2.745", "H 0.543 -0.611 3.472", "H 4.395 -0.345 -0.105", "H 3.706 -2.543 0.569", "H 4.508 -0.986 2.194", "H -0.960 1.561 -3.145", "H -0.216 -0.223 -2.315", "H -0.571 -2.670 -0.037", "H 0.996 1.934 -0.082", "H -4.634 1.976 0.017", "H -3.330 -0.913 1.901", "H -1.373 -0.493 -1.283", "H -1.283 1.401 0.437", "H -1.151 -0.424 1.194", "H -2.952 -0.745 0.400", "H -0.130 0.927 -4.326"], "saddle 5": ["N 1.078 -2.195 -0.147", "Si 1.048 -0.246 -0.374", "N 1.018 1.678 -0.741", "F 2.330 -0.410 -1.505", "N 2.232 -0.022 0.989", "Si 1.610 0.022 2.600", "Si 3.919 0.088 0.646", "O -0.080 -0.497 -1.779", "O -3.713 1.625 -0.599", "P -3.326 0.897 -1.949", "O -4.209 1.353 -3.052", "O -3.565 -0.659 -1.722", "O -1.815 1.125 -2.183", "O -2.396 -1.875 0.348", "O -0.314 -0.076 0.662", "O -1.797 2.067 1.085", "H 0.885 -2.468 0.821", "H 1.995 -2.584 -0.383", "H 1.822 1.968 -1.304", "H 1.057 2.221 0.125", "H 2.763 0.086 3.541", "H 0.768 1.209 2.905", "H 0.845 -1.197 2.977", "H 4.250 1.194 -0.293", "H 4.504 -1.161 0.085", "H 4.659 0.369 1.906", "H -2.961 1.781 0.071", "H 0.374 -0.660 -2.619", "H 0.391 -2.678 -0.733", "H 0.178 1.983 -1.243", "H -3.113 -1.080 -0.937", "H -2.113 -2.776 0.121", "H -1.026 0.314 -1.986", "H -1.188 1.280 0.980", "H -1.029 -0.739 0.564", "H -2.977 -1.975 1.119", "H -2.103 2.040 2.004"], "intermediate 5": ["N 1.053 -2.168 -0.179", "Si 1.055 -0.211 -0.395", "N 1.098 1.727 -0.703", "F 2.359 -0.381 -1.507", "N 2.238 -0.037 0.988", "Si 1.597 0.038 2.589", "Si 3.930 -0.001 0.664", "O -0.054 -0.406 -1.785", "O -3.771 1.455 -0.534", "P -3.420 0.799 -1.924", "O -4.359 1.242 -2.981", "O -3.533 -0.770 -1.743", "O -1.930 1.143 -2.234", "O -2.364 -1.874 0.369", "O -0.303 -0.025 0.653", "O -1.808 2.104 0.995", "H 0.875 -2.447 0.790", "H 1.959 -2.570 -0.437", "H 1.993 2.024 -1.100", "H 0.979 2.247 0.170", "H 2.741 0.081 3.544", "H 0.786 1.251 2.877", "H 0.797 -1.156 2.975", "H 4.330 1.104 -0.250", "H 4.463 -1.267 0.088", "H 4.671 0.221 1.935", "H -2.991 1.704 0.082", "H 0.403 -0.565 -2.623", "H 0.347 -2.631 -0.759", "H 0.369 2.054 -1.343", "H -3.088 -1.170 -0.938", "H -2.054 -2.777 0.186", "H -1.153 0.446 -2.015", "H -1.184 1.324 0.918", "H -1.013 -0.693 0.562", "H -2.950 -1.956 1.139", "H -2.069 2.142 1.927"], "saddle 6": ["N 1.047 -0.510 2.274", "Si -0.102 0.430 0.940", "N 0.430 2.042 1.990", "F -1.352 0.190 2.070", "N -0.546 -1.207 0.077", "Si 0.829 -2.026 -0.692", "Si -1.764 -2.209 0.886", "O 1.231 0.669 -0.124", "O -3.276 0.941 -1.333", "P -2.690 0.192 -2.603", "O -3.798 -0.204 -3.510", "O -1.730 1.221 -3.340", "O -1.810 -0.969 -2.088", "O 3.635 0.621 1.245", "O -1.166 1.441 0.010", "O 0.815 1.339 -2.699", "H 2.045 -0.287 2.161", "H 0.976 -1.530 2.252", "H 0.233 2.888 1.448", "H -0.103 2.129 2.861", "H 2.018 -2.076 0.186", "H 1.176 -1.427 -1.994", "H 0.413 -3.431 -0.941", "H -1.330 -2.609 2.246", "H -3.067 -1.516 0.935", "H -1.938 -3.448 0.088", "H -1.236 -0.953 -1.061", "H 2.134 0.724 0.252", "H 0.786 -0.244 3.228", "H 1.422 2.090 2.243", "H -0.765 1.238 -3.037", "H 4.355 0.096 0.863", "H 4.045 1.461 1.504", "H -0.706 2.002 -0.630", "H -2.521 1.163 -0.685", "H 1.283 0.700 -3.257", "H 1.026 1.069 -1.765"], "intermediate 6": ["N -0.906 -0.097 1.212", "Si 1.023 0.095 1.094", "N 0.855 1.522 2.416", "F 1.142 -1.000 2.394", "N 1.040 -1.462 -0.151", "Si 2.421 -1.399 -1.316", "Si 0.877 -3.074 0.650", "O 2.719 0.283 0.963", "O -0.635 0.880 -2.456", "P -1.858 -0.142 -2.330", "O -3.145 0.581 -2.065", "O -1.979 -0.711 -3.828", "O -1.473 -1.239 -1.366", "O -0.950 3.358 0.462", "O 0.742 1.205 -0.216", "O -3.298 1.853 0.339", "H -1.186 -0.639 2.033", "H -1.306 -0.570 0.381", "H 0.259 2.298 2.099", "H 0.476 1.198 3.312", "H 2.028 -2.297 -2.430", "H 3.619 -1.951 -0.654", "H 2.626 -0.042 -1.843", "H -0.369 -3.092 1.438", "H 0.781 -4.066 -0.447", "H 2.081 -3.354 1.451", "H 0.175 -1.379 -0.741", "H 3.233 -0.218 1.611", "H -1.405 0.797 1.265", "H 1.775 1.924 2.619", "H -1.211 -1.235 -4.112", "H -1.828 2.915 0.422", "H -0.342 2.683 0.097", "H 1.560 1.624 -0.524", "H -0.124 1.003 -1.601", "H -3.286 1.399 -0.543", "H -4.130 2.347 0.362"], "saddle 7": ["N -1.307 0.837 -1.501", "Si -1.087 0.212 0.246", "N 0.280 1.467 0.737", "F -2.247 -0.997 0.088", "N -0.824 -0.817 2.729", "Si -1.346 0.369 3.908", "Si 0.712 -1.660 2.810", "O 0.169 -0.888 -0.002", "O 0.504 -0.614 -3.223", "P 1.902 -0.101 -2.973", "O 2.175 1.340 -3.288", "O 2.978 -0.938 -3.829", "O 2.312 -0.432 -1.463", "O 0.713 2.958 -1.680", "O -2.152 1.225 1.061", "O -0.249 -2.848 -1.853", "H -0.776 0.257 -2.187", "H -0.965 1.800 -1.642", "H 0.570 2.060 -0.069", "H -0.033 2.112 1.468", "H -1.003 -0.069 5.289", "H -2.811 0.541 3.819", "H -0.640 1.650 3.670", "H 1.803 -0.747 2.397", "H 1.001 -2.070 4.213", "H 0.666 -2.875 1.973", "H 1.524 -0.588 -0.860", "H -0.101 -1.716 -0.465", "H -2.293 0.824 -1.781", "H 1.130 1.009 1.077", "H 2.892 -1.901 -3.731", "H 1.296 2.450 -2.303", "H 1.018 3.876 -1.706", "H -1.586 -1.458 2.485", "H -3.059 0.891 1.114", "H -1.166 -3.065 -2.076", "H -0.006 -2.097 -2.453"], "the products' complex": ["N -2.257 -2.858 0.945", "Si -0.462 -2.414 0.338", "N 1.320 -2.125 -0.278", "F -0.047 -3.951 0.719", "N -0.592 1.861 0.388", "Si -2.252 1.379 0.653", "Si 0.095 3.401 0.848", "O -0.401 -1.267 1.496", "O -0.132 -0.595 -3.277", "P 0.803 0.654 -2.892", "O 1.431 1.137 -4.156", "O -0.204 1.795 -2.382", "O 1.689 0.239 -1.738", "O 1.760 0.072 2.243", "O -0.998 -2.133 -1.212", "O 3.134 1.253 0.234", "H -2.918 -2.078 0.859", "H -2.247 -3.114 1.939", "H 2.002 -2.146 0.488", "H 1.613 -2.852 -0.938", "H -2.542 1.019 2.063", "H -3.095 2.540 0.279", "H -2.579 0.225 -0.215", "H 1.260 3.703 -0.016", "H -0.957 4.427 0.659", "H 0.544 3.417 2.264", "H 0.066 1.090 0.546", "H 0.438 -0.777 1.724", "H -2.672 -3.654 0.447", "H 1.442 -1.214 -0.777", "H -0.369 1.791 -1.397", "H 2.263 0.557 1.536", "H 1.474 0.756 2.867", "H -1.944 -2.201 -1.410", "H -0.422 -1.138 -2.501", "H 2.600 0.981 -0.560", "H 3.156 2.221 0.214"], "saddle 8": ["N -2.208 0.337 0.261", "Si -0.910 0.498 -1.036", "N -0.503 -0.923 -1.895", "F -2.091 0.945 -2.153", "N -0.128 2.036 -0.981", "Si 0.550 2.707 0.485", "Si -0.159 3.039 -2.414", "O 4.037 -0.196 1.422", "O 0.435 -0.111 0.334", "P 0.461 -1.016 1.696", "O 0.745 -2.486 1.173", "O 1.627 -0.587 2.526", "O -0.915 -0.904 2.298", "O -1.228 -3.299 -0.362", "O -2.922 -2.682 1.731", "O 2.606 -0.049 -0.757", "H -2.639 1.248 0.459", "H -2.971 -0.271 -0.062", "H -2.985 -3.409 2.368", "H -0.816 -0.991 -2.861", "H 1.967 2.339 0.712", "H -0.256 2.313 1.663", "H 0.482 4.184 0.349", "H -1.395 3.852 -2.530", "H -0.012 2.203 -3.628", "H 0.996 3.968 -2.337", "H -1.215 -2.517 -0.959", "H 4.390 0.659 1.710", "H -1.859 -0.062 1.166", "H 0.399 -1.374 -1.768", "H 3.191 -0.322 1.932", "H -1.960 -3.134 0.280", "H -2.201 -2.098 2.068", "H 3.276 -0.090 -0.001", "H 0.011 -2.862 0.583", "H 1.466 -0.093 -0.187", "H 2.735 -0.853 -1.286"], "intermediate 7": ["N -0.781 1.448 -1.045", "Si -1.170 0.031 -0.139", "N -1.414 0.154 1.716", "F -2.850 0.368 -0.292", "N -1.368 -1.564 -0.809", "Si -0.044 -2.705 -0.774", "Si -2.896 -1.973 -1.553", "O 0.073 0.419 -3.535", "O 0.558 -0.311 0.187", "P 1.908 0.196 0.741", "O 2.253 -0.383 2.070", "O 3.013 -0.147 -0.307", "O 1.848 1.780 0.753", "O 2.669 0.305 -2.800", "O 1.497 0.914 4.339", "O 0.120 2.462 2.625", "H -1.518 2.129 -1.213", "H -0.322 0.767 -2.690", "H -0.938 -0.603 2.221", "H -1.011 1.040 2.086", "H 0.440 -2.996 0.596", "H -0.569 -3.986 -1.316", "H 1.102 -2.320 -1.631", "H -4.003 -2.128 -0.578", "H -2.730 -3.281 -2.235", "H -3.300 -0.995 -2.592", "H 2.828 0.060 -1.297", "H -0.301 -0.469 -3.641", "H 0.112 1.910 -0.893", "H -2.401 0.135 1.988", "H 1.716 0.335 -3.092", "H 3.041 1.165 -3.051", "H 1.791 0.376 3.561", "H -0.081 3.373 2.885", "H 0.956 0.314 4.875", "H 1.212 2.155 1.439", "H 0.560 2.024 3.403"], "saddle 9": ["N -0.285 1.624 -1.781", "Si -0.841 0.253 -0.812", "N -1.608 0.587 0.848", "F -2.424 0.416 -1.482", "N -0.745 -1.396 -1.360", "Si 0.578 -2.416 -0.846", "Si -1.981 -1.997 -2.443", "O 1.799 0.871 -3.064", "O 0.711 0.112 0.023", "P 2.086 0.810 0.317", "O 2.685 0.222 1.560", "O 2.975 0.759 -0.919", "O 1.730 2.359 0.516", "O -1.008 -1.523 2.720", "O 0.931 0.310 3.657", "O -0.081 2.493 2.456", "H -1.013 2.083 -2.329", "H 0.833 1.173 -2.641", "H -1.464 -0.217 1.494", "H -1.176 1.394 1.336", "H 0.663 -2.568 0.627", "H 0.312 -3.772 -1.390", "H 1.900 -1.997 -1.367", "H -3.304 -2.166 -1.793", "H -1.552 -3.341 -2.907", "H -2.135 -1.154 -3.653", "H -0.569 -2.276 2.292", "H 1.696 -0.015 -3.452", "H 0.217 2.344 -1.253", "H -2.616 0.760 0.794", "H 2.395 0.777 -2.148", "H -1.680 -1.915 3.300", "H 1.616 0.224 2.946", "H -0.235 3.266 3.020", "H 0.258 -0.365 3.426", "H 1.082 2.519 1.263", "H 0.252 1.762 3.047"], "intermediate 8": ["N -0.095 0.948 -1.936", "Si -0.703 -0.227 -0.552", "N -1.479 -1.032 1.038", "F -2.110 0.617 -0.615", "N -0.592 -1.695 -1.456", "Si 0.712 -2.809 -1.114", "Si -1.745 -2.136 -2.690", "O 2.787 0.552 -2.308", "O 0.675 0.049 0.322", "P 1.592 1.108 1.092", "O 2.083 0.297 2.364", "O 2.796 1.417 0.257", "O 0.707 2.265 1.495", "O 0.165 -0.326 4.066", "O -0.238 3.612 -0.682", "O -1.507 1.382 2.764", "H 0.881 0.740 -2.217", "H -0.111 1.938 -1.621", "H -0.863 -1.722 1.477", "H -1.667 -0.305 1.747", "H 2.020 -2.296 -1.588", "H 0.809 -3.073 0.342", "H 0.402 -4.074 -1.824", "H -2.679 -3.189 -2.216", "H -1.039 -2.647 -3.890", "H -2.523 -0.928 -3.051", "H 0.376 -0.055 4.972", "H 2.990 -0.395 -2.297", "H -0.676 0.911 -2.779", "H -2.368 -1.502 0.843", "H 2.854 0.837 -1.360", "H -0.539 0.298 3.760", "H 0.434 4.243 -0.979", "H 0.126 3.222 0.151", "H 1.364 0.059 3.030", "H -0.755 1.851 2.316", "H -2.082 2.067 3.136"], "saddle 10": ["N 0.921 1.859 0.193", "Si -0.380 0.742 -0.583", "N 0.546 0.039 -2.029", "F -0.806 2.140 -1.452", "N -2.028 0.182 -0.617", "Si -3.229 1.082 -1.514", "Si -2.436 -1.287 0.245", "O -1.375 2.185 1.782", "O 0.065 -0.508 0.503", "P 1.244 -1.150 1.355", "O 1.439 -2.599 0.727", "O 0.772 -1.350 2.764", "O 2.483 -0.304 1.155", "O 2.505 -2.715 -1.697", "O 3.329 -0.141 -1.385", "O -0.946 0.422 3.819", "H 0.451 2.392 0.937", "H 1.695 1.318 0.622", "H 0.338 -0.960 -2.147", "H 0.306 0.502 -2.912", "H -3.484 2.428 -0.942", "H -4.506 0.330 -1.445", "H -2.881 1.227 -2.949", "H -2.306 -1.176 1.714", "H -3.872 -1.553 -0.033", "H -1.687 -2.473 -0.234", "H 2.971 -1.846 -1.726", "H -1.271 1.546 2.531", "H 1.314 2.539 -0.466", "H 1.583 0.098 -1.921", "H -2.323 2.207 1.592", "H 3.201 -3.387 -1.750", "H 4.133 0.374 -1.542", "H 3.168 -0.150 -0.404", "H 1.843 -2.637 -0.193", "H -0.485 0.856 4.552", "H -0.292 -0.233 3.451"], "intermediate 9": ["N 1.171 1.997 0.136", "Si -0.459 0.977 -0.200", "N 0.384 0.323 -1.817", "F -0.987 2.378 -1.003", "N -2.007 0.125 -0.546", "Si -3.248 0.953 -1.423", "Si -2.209 -1.503 0.009", "O -1.087 1.773 1.398", "O 0.143 -0.348 0.720", "P 1.339 -0.977 1.534", "O 1.418 -2.481 1.013", "O 0.971 -1.049 2.991", "O 2.613 -0.231 1.196", "O 2.032 -2.696 -1.566", "O 3.261 -0.277 -1.405", "O -1.193 0.366 3.514", "H 0.993 2.745 0.811", "H 1.920 1.401 0.528", "H 0.050 -0.622 -2.023", "H 0.135 0.899 -2.626", "H -3.736 2.176 -0.730", "H -4.420 0.051 -1.569", "H -2.837 1.347 -2.797", "H -2.192 -1.661 1.484", "H -3.544 -1.980 -0.446", "H -1.214 -2.441 -0.572", "H 2.591 -1.885 -1.653", "H -1.168 1.203 2.257", "H 1.540 2.450 -0.704", "H 1.414 0.259 -1.794", "H -1.890 2.311 1.311", "H 2.627 -3.440 -1.742", "H 4.179 -0.042 -1.603", "H 3.159 -0.239 -0.416", "H 1.648 -2.583 0.041", "H -1.023 0.918 4.293", "H -0.372 -0.199 3.397"], "saddle 11": ["N 1.123 2.022 0.198", "Si -0.536 1.019 -0.139", "N 0.347 0.407 -1.793", "F -1.045 2.417 -0.985", "N -2.052 0.124 -0.587", "Si -3.200 0.886 -1.626", "Si -2.319 -1.445 0.082", "O -1.135 1.672 1.402", "O 0.126 -0.389 0.664", "P 1.297 -1.012 1.486", "O 1.394 -2.521 0.997", "O 0.890 -1.090 2.952", "O 2.584 -0.270 1.214", "O 2.041 -2.682 -1.563", "O 3.258 -0.253 -1.388", "O -0.921 0.442 3.538", "H 0.944 2.751 0.894", "H 1.875 1.422 0.569", "H -0.003 -0.523 -2.033", "H 0.125 1.015 -2.586", "H -3.825 2.106 -1.044", "H -4.312 -0.063 -1.904", "H -2.632 1.267 -2.948", "H -2.279 -1.488 1.566", "H -3.687 -1.890 -0.306", "H -1.390 -2.486 -0.431", "H 2.582 -1.857 -1.638", "H -1.050 0.996 2.628", "H 1.486 2.497 -0.632", "H 1.372 0.325 -1.754", "H -1.981 2.134 1.320", "H 2.650 -3.410 -1.759", "H 4.193 -0.074 -1.565", "H 3.145 -0.227 -0.401", "H 1.646 -2.625 0.028", "H -0.614 1.064 4.219", "H -0.100 -0.262 3.325"], "intermediate 10": ["N 1.002 2.000 0.295", "Si -0.635 1.027 -0.155", "N 0.325 0.421 -1.775", "F -1.076 2.421 -1.049", "N -2.136 0.139 -0.661", "Si -3.228 0.912 -1.753", "Si -2.442 -1.440 -0.027", "O -1.272 1.654 1.348", "O 0.011 -0.456 0.613", "P 1.153 -1.102 1.419", "O 1.293 -2.592 0.944", "O 0.663 -1.300 2.897", "O 2.429 -0.321 1.314", "O 2.173 -2.726 -1.502", "O 3.235 -0.227 -1.288", "O -0.383 0.898 3.730", "H 0.790 2.723 0.987", "H 1.733 1.394 0.699", "H -0.016 -0.506 -2.040", "H 0.143 1.038 -2.571", "H -3.855 2.146 -1.207", "H -4.342 -0.023 -2.067", "H -2.601 1.269 -3.055", "H -2.422 -1.501 1.457", "H -3.812 -1.853 -0.441", "H -1.524 -2.490 -0.542", "H 2.666 -1.869 -1.553", "H -0.708 1.244 2.846", "H 1.414 2.481 -0.509", "H 1.348 0.334 -1.690", "H -2.227 1.510 1.405", "H 2.838 -3.419 -1.636", "H 4.158 0.016 -1.455", "H 3.109 -0.198 -0.308", "H 1.643 -2.696 -0.007", "H 0.281 1.535 4.033", "H 0.273 -0.444 3.303"], "saddle 12": ["N -0.642 1.859 -0.110", "Si -1.060 0.017 -0.373", "N -1.371 -1.867 -0.095", "F -2.293 0.246 0.733", "N -1.964 0.174 -1.874", "Si -1.137 -0.185 -3.360", "Si -3.634 0.648 -1.829", "O 0.500 -0.241 -0.947", "O 0.104 -0.447 1.772", "P 0.863 0.489 2.684", "O 0.073 0.684 4.066", "O 2.208 -0.205 3.181", "O 1.122 1.865 2.138", "O 3.878 -0.600 1.143", "O 1.739 -2.297 0.468", "O 2.676 1.413 -0.206", "H -0.133 2.237 -0.914", "H -0.037 2.008 0.722", "H -0.870 -2.468 -0.757", "H -1.092 -2.156 0.848", "H -0.047 0.777 -3.662", "H -0.563 -1.555 -3.366", "H -2.123 -0.108 -4.467", "H -4.126 0.827 -3.216", "H -3.817 1.932 -1.104", "H -4.491 -0.370 -1.166", "H 4.837 -0.524 1.261", "H 0.980 -1.037 -0.628", "H -1.479 2.434 0.015", "H -2.367 -2.087 -0.190", "H 2.881 -0.371 2.455", "H 3.596 0.165 0.573", "H 2.633 -1.922 0.600", "H 1.204 -1.818 1.138", "H -0.262 -0.142 4.454", "H 2.260 1.752 0.617", "H 1.957 0.873 -0.602"], "intermediate 11": ["N 0.402 2.309 0.620", "Si -0.457 0.777 -0.178", "N 0.963 0.739 -1.508", "F -1.305 1.826 -1.212", "N -1.288 -0.775 -1.099", "Si -2.081 -0.413 -2.683", "Si -2.360 -1.713 0.028", "O -1.727 0.790 0.993", "O 0.428 -0.343 0.765", "P 1.722 -0.629 1.604", "O 2.485 -1.764 0.974", "O 1.143 -1.149 3.003", "O 2.482 0.666 1.811", "O 1.220 -2.213 -1.415", "O 3.543 1.722 -0.437", "O -1.024 0.298 3.558", "H 0.736 3.005 -0.054", "H -0.242 2.797 1.248", "H 0.723 1.241 -2.368", "H 1.856 1.148 -1.172", "H -3.304 0.370 -2.436", "H -2.437 -1.720 -3.281", "H -1.116 0.284 -3.553", "H -1.721 -1.960 1.326", "H -3.664 -1.032 0.119", "H -2.559 -3.013 -0.662", "H 1.585 -2.956 -1.916", "H -1.350 0.483 2.637", "H 1.215 2.009 1.187", "H 1.205 -0.228 -1.771", "H -2.458 1.394 0.801", "H -0.495 -1.422 -1.298", "H 3.273 1.309 0.424", "H 4.261 1.166 -0.772", "H 1.731 -2.165 -0.565", "H 0.342 -0.622 3.299", "H -1.728 -0.216 3.982"]}, "notes_on_the_results": {"doubts": ["By ωB97M-V, the way into intermediate 10 is within 4 kJ/mol of the highest top still to be crossed, so it's uncertain whether that minimum is reached. Without it the barrier is 26 kJ/mol."]}, "run_times": ["search by a learned potential (OrbMol-v2) plus a model of solvation (37 atoms): 1,153 s on 32 vCPUs (AMD EPYC).", "convergence of saddles, with the descents to their ends, by B3LYP-D4 in C-PCM water, in PySCF, 15 runs (37 atoms): 632 to 2,024 s each on 16 vCPUs (AMD EPYC, Intel Xeon).", "relaxation of the lowest candidates by B3LYP-D4 in C-PCM water, in PySCF, 17 runs (37 atoms): 72 to 1,090 s each on 16 vCPUs (AMD EPYC, Intel Xeon).", "vibrations by B3LYP-D4 in C-PCM water, in PySCF, 50 runs (37 atoms): 712 to 1,395 s each on 32 vCPUs (AMD EPYC, Intel Xeon).", "search by a learned potential (OrbMol-v2) plus a model of solvation, 2 runs (17 to 20 atoms): 186 to 636 s each on 16 vCPUs (AMD EPYC, Intel Xeon).", "relaxation of the lowest candidates by B3LYP-D4 in C-PCM water, in PySCF, 2 runs (17 to 20 atoms): 182 to 243 s each on 8 vCPUs (AMD EPYC, Intel Xeon).", "vibrations by B3LYP-D4 in C-PCM water, in PySCF, 2 runs (17 to 20 atoms): 257 to 343 s each on 16 vCPUs (AMD EPYC).", "search by a learned potential (OrbMol-v2) plus a model of solvation, 3 runs (3 to 10 atoms): 10 to 133 s each on 4 vCPUs (AMD EPYC).", "relaxation of the lowest candidates by B3LYP-D4 in C-PCM water, in PySCF, 3 runs (3 to 10 atoms): 17 to 53 s each on 4 vCPUs (AMD EPYC).", "vibrations by B3LYP-D4 in C-PCM water, in PySCF, 3 runs (3 to 10 atoms): 7 to 106 s each on 4 vCPUs (AMD EPYC).", "def2-TZVPD single points in PySCF, in four functionals in SMD water, and in ωB97M-V also in C-PCM and a vacuum, 25 runs (37 atoms): 727 to 1,881 s each on 8 vCPUs (AMD EPYC, Intel Xeon).", "def2-TZVPD single points in PySCF, in four functionals in SMD water, and in ωB97M-V also in C-PCM and a vacuum, 5 runs (3 to 20 atoms): 18 to 464 s each on 4 vCPUs (AMD EPYC, Intel Xeon)."]}